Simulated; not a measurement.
{"formula": "NbCoB4", "space_group": "P6/mmm", "property": "electric field gradients and quadrupole couplings", "method": {"name": "r²SCAN", "program": "dft", "known_error": "In our tests on 74 crystals, 83 quadrupole couplings of various elements lay typically 10% from the measured ones, and within 25% four times in five, though small ones can be far off."}, "notes": ["The gradients are for atoms at rest. Vzz is the tensor's principal value of largest size. A coupling is the size of eQVzz/h, for the isotope's tabulated quadrupole moment Q (Stone, IAEA, INDC(NDS)-0833, 2021).", "The remaining notes are on the crystal's structure and ground state.", "r²SCAN puts the magnetic metals Cr, Fe and Co too low in energy beside many of their compounds, so one that has been made can seem unstable, most of all where that element is among its competing phases."], "caution": "Some of these results are doubtful; see the notes after them.", "values": {"sites": {"Nb": {"Vzz_1e21_V_per_m2": 5.93, "asymmetry": 0.0, "isotope": "93Nb", "quadrupole_coupling_size_MHz": 45.9, "highest_NQR_line_MHz": 7.65}, "Co": {"Vzz_1e21_V_per_m2": 4.31, "asymmetry": 0.0, "isotope": "59Co", "quadrupole_coupling_size_MHz": 43.8, "highest_NQR_line_MHz": 9.39}, "B": {"Vzz_1e21_V_per_m2": 0.64, "asymmetry": 0.0, "Vzz_axis": "along c", "isotope": "11B", "quadrupole_coupling_size_MHz": 0.628, "highest_NQR_line_MHz": 0.314}}}, "structure": {"cell": {"a": 3.069, "c": 5.991}, "sites": [["Nb", "1a", 0, 0, 0], ["Co", "1b", 0, 0, 0.5], ["B", "4h", "1/3", "2/3", 0.2755]], "relaxed_in": "r²SCAN", "starting_structure": "a calculated one from the Open Quantum Materials Database"}, "ground_state": {"method": "r²SCAN", "program": "dft", "energy_above_hull_meV_per_atom": 123, "magnetic_order": "none"}, "notes_on_the_results": {"notes": ["By Löwdin's projections, B's p orbital along the axis of Vzz holds 0.86 electrons, and the two across it 0.88 each on average. These counts move charge from anions to cations, so they compare only between sites with like neighbours, and to about 0.03 electron. In our tests an imbalance of under 0.2 electron followed the gradient poorly.", "At Nb and Co, a coarser mesh of k-points may change the gradient by up to a quarter, or by 0.04 × 10²¹ V/m² where it is small."]}, "run_times": {"this_property": ["r²SCAN single point with electric field gradients, 2 runs (6 atoms): 13 s (4,851 k-points) and 23 s (10,206 k-points) on 4 vCPUs (Intel Xeon).", "r²SCAN single point (6 atoms, 2,304 k-points): 12 s on 4 vCPUs (Intel Xeon).", "Together these used 3.2 vCPU-minutes."]}}